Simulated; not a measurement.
{"formula": "RbBS3", "space_group": "P2_1/c", "property": "lattice thermal conductivity", "of": {"temperature_K": 600}, "method": {"name": "the phonons' Boltzmann equation with three-phonon, four-phonon and isotope scattering, and wave-like tunnelling between branches, on forces from r²SCAN", "program": "The DFT code, phono3py 4.13 and FourPhonon 1.3, with our own scripts for the force constants", "known_error": "In our test of r²SCAN near 300 K on 7 crystals with such strongly damped phonons, it was typically a factor of 1.4 from the measured value, and mostly too low."}, "notes": ["The conductivity is a mean over directions, for the perfect lattice as it is at 0 K, whether or not that survives to this temperature.", "The force constants were fitted to the forces in 70 randomly displaced supercells, with Born charges found by perturbation theory with r²SCAN.", "The strongest bonds set the cubic forces' share, which says little of a loosely held atom.", "The carriers' medians are weighted by the heat that each mode carries, and that of the free path needn't be the product of the other two. These medians follow whichever modes still carry the heat, so more scattering can raise them.", "The carriers' speed along a direction is only its part that way, and the figures that name no direction are of the mean.", "Branches are counted from the lowest at each wavevector.", "The phonons' mesh has 315 wavevectors, and a listed mode's share of the heat is that of all its equivalent wavevectors together. The modes nearest Γ also stand for the longer waves that the mesh misses, so their shares, and those of the lowest frequencies, depend on the mesh. The four-phonon rates are sampled at random, so the lifetime and share of a mode that is scattered mostly that way can be far off.", "Tunnelling between branches is in the conductivity, and is left out of the shares of the heat and of the medians.", "An element's sites are numbered in the order in which the structure lists them.", "Wavevectors q are in the reciprocal axes of the conventional cell.", "The remaining notes are on the crystal's structure and ground state.", "The gap in r²SCAN is typically 20 to 30% too narrow, by our tests."], "caution": "Some of these results are doubtful; see the notes after them.", "structure": {"cell": {"a": 7.128, "b": 11.925, "c": 5.83, "beta": 105.04}, "sites": [["Rb", "4e", 0.2412, 0.0802, 0.2976], ["B", "4e", 0.2084, 0.7317, 0.1839], ["S", "4e", 0.0557, 0.6962, 0.8731], ["S", "4e", 0.31, 0.5972, 0.348], ["S", "4e", 0.4337, 0.6772, 0.6689]], "relaxed_in": "r²SCAN", "starting_structure": "a measured one from the Crystallography Open Database"}, "values": {"conductivity_W_per_m_K": 0.58, "conductivity_by_axis_W_per_m_K": {"a": 0.36, "b": 0.34, "c": 1.1}, "principal_conductivities_W_per_m_K": [0.31, 0.34, 1.1], "isotopically_pure_conductivity_W_per_m_K": 0.59, "conductivity_in_100_nm_grains_W_per_m_K": 0.55, "conductivity_by_axis_within_one_100_nm_grain_W_per_m_K": {"a": 0.34, "b": 0.32, "c": 1.1}, "frequency_below_which_heat_is_carried_in_100_nm_grains_cm-1": {"50%": 64, "90%": 269}, "percent_of_heat_by_the_lowest_three_branches_in_100_nm_grains": 37, "lattice_thermal_diffusivity_mm2_per_s": 0.35, "isochoric_heat_capacity_MJ_per_m3_K": 1.63, "heat_carriers": {"median_free_path_nm": 2.1, "median_speed_km_per_s": 1.9, "median_lifetime_ps": 1.1, "percent_of_heat_capacity_that_carries_half_the_heat": 2.9}, "heat_carriers_along_the_best_direction": {"median_speed_km_per_s": 1.8, "median_lifetime_ps": 0.82, "percent_of_heat_capacity_that_carries_half_the_heat": 2.8}, "heat_carriers_along_the_worst_direction": {"median_speed_km_per_s": 1.3, "median_lifetime_ps": 3.2, "percent_of_heat_capacity_that_carries_half_the_heat": 0.25}, "frequency_below_which_heat_is_carried_cm-1": {"50%": 63, "90%": 259}, "percent_of_heat_by_frequency_cm-1": {"0 to 50": 44, "50 to 100": 19, "100 to 150": 3, "150 to 200": 9, "200 to 250": 10, "250 to 300": 8, "300 to 350": 2, "over 350": 4}, "percent_of_heat_by_branch": {"1": 11, "2": 13, "3": 17, "4": 1, "5": 2, "6": 0, "7 to 60": 56}, "modes_that_carry_the_most_heat": [{"branch": 3, "at": "q = (0, 0, 1/9)", "equivalent_wavevectors": 2, "frequency_cm-1": 32, "speed_km_per_s": 4.0, "lifetime_ps": 7.2, "percent_of_heat": 3.1}, {"branch": 3, "at": "q = (0, 1/5, 0)", "equivalent_wavevectors": 2, "frequency_cm-1": 20, "speed_km_per_s": 3.4, "lifetime_ps": 9.6, "percent_of_heat": 2.6}, {"branch": 3, "at": "q = (1/7, 0, 0)", "equivalent_wavevectors": 2, "frequency_cm-1": 21, "speed_km_per_s": 3.0, "lifetime_ps": 8.9, "percent_of_heat": 2.3}, {"branch": 3, "at": "q = (0, 1/5, 1/9)", "equivalent_wavevectors": 4, "frequency_cm-1": 33, "speed_km_per_s": 3.4, "lifetime_ps": 4.5, "percent_of_heat": 2.3}, {"branch": 3, "at": "q = (1/7, 1/5, 0)", "equivalent_wavevectors": 4, "frequency_cm-1": 30, "speed_km_per_s": 3.1, "lifetime_ps": 4.2, "percent_of_heat": 1.8}, {"branch": 2, "at": "q = (0, 1/5, 1/9)", "equivalent_wavevectors": 4, "frequency_cm-1": 21, "speed_km_per_s": 2.4, "lifetime_ps": 5.0, "percent_of_heat": 1.3}, {"branch": 2, "at": "q = (1/7, 1/5, 0)", "equivalent_wavevectors": 4, "frequency_cm-1": 15, "speed_km_per_s": 1.7, "lifetime_ps": 8.4, "percent_of_heat": 1.1}, {"branch": 2, "at": "q = (1/7, 0, 0)", "equivalent_wavevectors": 2, "frequency_cm-1": 14, "speed_km_per_s": 2.1, "lifetime_ps": 7.9, "percent_of_heat": 1.0}], "heat_capacity_weighted_anharmonic_linewidth_percent_of_frequency": 7.7, "that_linewidth_without_four_phonon_scattering_percent": 4.7, "cubic_forces_at_classical_thermal_displacements_percent_of_harmonic": 23, "four_phonon_percent_of_heat_carrying_phonons_scattering": 23, "tunnelling_percent_of_conductivity": 34}, "ground_state": {"method": "r²SCAN", "program": "dft", "energy_above_hull_meV_per_atom": 0, "magnetic_order": "none"}, "notes_on_the_results": {"notes": ["The direction of the lowest principal value lies 1° from the normal to b and c.", "The conductivity would be 23% higher without four-phonon scattering, and 1% lower in the relaxation-time approximation.", "Our own correction for the longest sound waves, which phono3py's mesh samples poorly, gives 6% of the conductivity.", "The grains' walls are taken to scatter every phonon. The conductivity in grains includes 0.20 W/(m K) of tunnelling, which was calculated again with the walls' scattering added to the modes' widths. The values by axis within one grain include tunnelling.", "Tunnelling isn't calculated again for the mean values without four-phonon scattering and with one isotope of each element, but is held at 0.20 W/(m K).", "By the fitted force constants, the lowest optical mode at Γ is 38 cm⁻¹, moving the atoms mostly along c, with 84% of its kinetic energy on Rb and 16% on S; and the lowest mode of the waves that double the cell, at q = (0, 1/2, 0), is 23 cm⁻¹, moving the atoms mostly along c, with 48% of its kinetic energy on S (17% on S1 and 16% on S3) and 46% on Rb. Under 40 cm⁻¹ the fit can be off by tens of cm⁻¹, and can hide a weak instability. A mode can be low because its atoms are heavy, so these shares needn't show which atom is held most loosely.", "At 600 K its phonons are strongly damped. Heat then also shifts their frequencies, which is left out, and can change the value by a third or more.", "A separate calculation of its harmonic spectrum, by frozen waves, found no imaginary mode at its own wavevectors."]}, "run_times": {"this_property": ["Drawing of randomly displaced supercells: 2 s on 4 vCPUs (AMD EPYC).", "r²SCAN single point, 74 runs: from 7 s (60 atoms, 6 k-points) to 26 s (100 atoms, 2×2×2 k-mesh) on 16 vCPUs (AMD EPYC), summing to 17 min.", "r²SCAN DFPT permittivity and Born charges with their ground state (20 atoms, 40 k-points, further k-points of its own for the field's response): 20 s on 16 vCPUs (AMD EPYC).", "phono3py and FourPhonon, phonon Boltzmann transport with three-phonon scattering and randomly sampled four-phonon processes, after a fit of force constants to given forces (20 atoms, 315 three-phonon q-points): 5.3 min on 16 vCPUs (AMD EPYC).", "Together these used 6.0 vCPU-hours."]}}